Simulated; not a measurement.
{"formula": "AgHgPS4", "space_group": "Pc", "property": "Seebeck coefficient against doping and temperature", "of": {"carriers": "electrons"}, "method": {"name": "Boltzmann equation at a constant relaxation time, on HSE06's bands with spin–orbit coupling, as our own script fitted them to its levels and r²SCAN's", "program": "The DFT code and BoltzTraP2 26.3.1", "known_error": "In our only tests with gaps over 1 eV in r²SCAN, on three oxides and TiCoSb, whose gaps reach 2.2 eV, it fell short of all 14 measured coefficients, typically by a third."}, "notes": ["BoltzTraP2 interpolated the bands from 178 k-points that symmetry leaves distinct, and misses further points near the edges by about 2 meV.", "Each mass is that of one parabolic band with as many electrons and the same conductivity or Seebeck coefficient.", "The values without an axis are for grains of all orientations side by side. In so low a symmetry the axes are the conductivity's principal ones, which are found anew at each doping and temperature.", "While one sign of carrier conducts, the coefficient depends on how the relaxation time changes with energy, and not on its length. The second set of values has scattering in proportion to the density of states, which in doped crystals missed measurements by more, nearly always falling short, and sometimes had the wrong sign.", "Doping only moves the Fermi level in the static crystal's bands, which is crude at 10²¹ per cm³. Phonon drag and polarons are left out, and whether the crystal can be so doped or so heated isn't calculated.", "The remaining notes are on the crystal's structure and ground state.", "r²SCAN puts Cu's and Ag's filled d levels too high, so such a compound's gap is typically 0.6 to 1.1 eV too narrow, and can close."], "caution": "Some of these results are doubtful; see the notes after them.", "values": {"net_doping_per_cm3": [1e+18, 1e+19, 1e+20, 1e+21], "seebeck_coefficient_microvolt_per_K": {"300 K": [-345, -162, -47, null], "600 K": [-438, -245, -94, -59], "900 K": [-505, -310, -146, -75]}, "seebeck_coefficient_with_scattering_by_density_of_states_microvolt_per_K": {"300 K": [-292, -118, -16, null], "600 K": [-379, -189, -37, 89], "900 K": [-435, -240, -69, 66]}, "seebeck_coefficient_by_axis_microvolt_per_K": {"best conducting": {"300 K": [-346, -163, -48, null], "600 K": [-439, -247, -95, -81], "900 K": [-505, -310, -147, -99]}, "second": {"300 K": [-346, -163, -48, null], "600 K": [-440, -248, -99, -40], "900 K": [-513, -319, -156, -56]}, "third": {"300 K": [-343, -160, -43, null], "600 K": [-433, -240, -85, -35], "900 K": [-495, -300, -132, -48]}}, "conductivity_over_relaxation_time_1e18_per_ohm_m_s": {"300 K": [0.085, 0.83, 6.7, null], "600 K": [0.077, 0.76, 6.2, 23], "900 K": [0.064, 0.62, 5.0, 20]}, "conductivity_over_relaxation_time_by_axis_1e18_per_ohm_m_s": {"best conducting": {"300 K": [0.099, 0.96, 7.9, null], "600 K": [0.09, 0.88, 7.3, 32], "900 K": [0.074, 0.73, 5.9, 28]}, "second": {"300 K": [0.087, 0.85, 6.9, null], "600 K": [0.079, 0.78, 6.5, 22], "900 K": [0.067, 0.65, 5.4, 20]}, "third": {"300 K": [0.071, 0.69, 5.2, null], "600 K": [0.063, 0.61, 4.7, 14], "900 K": [0.05, 0.48, 3.7, 12]}}, "fermi_level_above_the_conduction_band_bottom_eV": {"300 K": [-0.04, 0.04, 0.22, null], "600 K": [-0.13, 0.0, 0.2, 0.48], "900 K": [-0.26, -0.08, 0.15, 0.43]}, "conductivity_mass_in_electron_masses": {"300 K": [0.33, 0.34, 0.42, null], "600 K": [0.36, 0.37, 0.46, 1.2], "900 K": [0.44, 0.45, 0.56, 1.4]}, "seebeck_mass_in_electron_masses": {"300 K": [0.31, 0.32, 0.34, null], "600 K": [0.32, 0.33, 0.36, 1.0], "900 K": [0.36, 0.37, 0.42, 0.86]}, "highest_power_factor_over_relaxation_time_1e10_W_per_m_K2_s": {"300 K": 3.7, "600 K": 7.8, "900 K": 11}, "doping_at_that_power_factor_per_cm3": {"300 K": 8e+20, "600 K": 1e+21, "900 K": 6e+20}, "seebeck_coefficient_at_that_power_factor_microvolt_per_K": {"300 K": -40, "600 K": -59, "900 K": -85}, "with_a_coefficient_of_at_least_100_microvolt_per_K": {"highest_power_factor_over_relaxation_time_1e10_W_per_m_K2_s": {"300 K": 2.2, "600 K": 5.8, "900 K": 11}, "doping_at_that_power_factor_per_cm3": {"300 K": 1e+19, "600 K": 4e+19, "900 K": 3e+20}, "seebeck_coefficient_at_that_power_factor_microvolt_per_K": {"300 K": -141, "600 K": -142, "900 K": -101}}, "gap_of_these_bands_eV": 2.53}, "structure": {"cell": {"a": 6.32, "b": 6.486, "c": 9.835, "beta": 129.13}, "sites": [["Ag", "2a", 0, 0.1379, 0], ["Hg", "2a", 0.2457, 0.3156, 0.745], ["P", "2a", 0.49, 0.1839, 0.4963], ["S", "2a", 0.1302, 0.3091, 0.2832], ["S", "2a", 0.4294, 0.1193, 0.0261], ["S", "2a", 0.6225, 0.3478, 0.7172], ["S", "2a", 0.7762, 0.2148, 0.4602]], "relaxed_in": "r²SCAN", "starting_structure": "a calculated one from the Open Quantum Materials Database"}, "ground_state": {"method": "r²SCAN", "program": "dft", "energy_above_hull_meV_per_atom": 0, "magnetic_order": "none"}, "notes_on_the_results": {"notes": ["The bands are r²SCAN's, corrected by a fit to HSE06's own levels at 36 k-points. Near the edges the fit misses a point that is left out of it by about 4 meV, on average.", "The bands have a gap of 2.53 eV, against a gap of 1.85 eV in r²SCAN with spin–orbit coupling.", "Within 0.3 eV of their bottom, the conduction bands have minima at Γ (one valley).", "A null Seebeck coefficient at one doping is where the Fermi level would lie over 0.5 eV beyond the gap, which wasn't calculated.", "The highest power factor is sought among the dopings of 10¹⁷ to 10²¹ per cm³ that give the coefficient the carriers' own sign, and leave the Fermi level within 0.5 eV of the gap. At 300 and 600 K it is still rising at one of those limits. At 300, 600 and 900 K its coefficient is under 100 μV/K in size, so the carriers' own conduction of heat would leave a poor thermoelectric."]}, "run_times": {"this_property": ["r²SCAN+SOC single point with band energies, 5 runs (14 atoms, 36 k-points): from 16 s (bands at 6 k-points) to 59 s (bands at 95 k-points) on 16 vCPUs (AMD EPYC), summing to 2.6 min.", "Gaussian-process model of a hybrid's correction to the bands, 3 runs: 2 s each on 4 vCPUs (AMD EPYC), summing to 6 s.", "HSE06+SOC single point with band energies, 2 runs (14 atoms, 12 k-points, light settings): 2.5 min (bands at 12 k-points) and 3.9 min (bands at 18 k-points) on 16 vCPUs (AMD EPYC).", "BoltzTraP2, band interpolation and Boltzmann transport (14 atoms, 24 bands, 178 irreducible k-points): 5 s on 4 vCPUs (AMD EPYC).", "BoltzTraP2, band interpolation and search for valleys (14 atoms, 24 bands, 178 irreducible k-points): 2 s on 4 vCPUs (AMD EPYC).", "Together these used 2.4 vCPU-hours."]}}